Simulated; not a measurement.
{"formula": "Ba2La4Ti5O18", "space_group": "R3m", "property": "orbital make-up of the electronic states", "method": {"name": "r²SCAN, with Löwdin's projections of the states", "program": "our DFT code", "known_error": "In our tests on 61 crystals, our DFT code and VASP agreed within 0.05 eV on a centre and 1 point on a share nine times in ten, but another choice of orbitals often changes a share by 10 to 60% of itself, and typically moves a centre by 0.1 eV, or by 0.3 for an early metal's d and 0.7 for a metal's p."}, "notes": ["Our DFT code projects the states on free atoms' orbitals, made orthogonal by Löwdin's method, and our own script averages over energy, so counts and shares are approximate.", "A shell's centre is the mean energy of the middle 80% of its filled states, over all its element's atoms, and its marks are the means around their 10% and 90% points. Its count includes its share of the bonds, so a formally empty shell has one too.", "What a shell has below the lowest energy that is counted, as in the 2s bands of N, O and F, is left out, so its count can be short.", "Energies are from the valence-band top, and states are counted down to −12 eV, or −17 for Ba 5p. A shell may have gaps between its marks, so its centre is a mean and needn't be a level. Weight in a distant band can pull a mark far out, and the centre too.", "The shares of the highest filled and the lowest empty state are means over any states that are degenerate with them. Those within 0.3 eV can differ, since a flatter band nearby can outweigh that state.", "The rest of the states lies in shells that aren't named, such as most elements' outer s, or in no orbital, as between the atoms. Most metals' empty p shells aren't projected on, so their neighbours' counts and shares take in part of that weight.", "The empty d shell of Ba is projected on for the shares, and not for the counts.", "The d shells of Ba and La are wide enough to take in part of the neighbours' states, so their weight in the filled states can be too high.", "The f shell of La is empty in the free atom, so its count is mixed in from other states, and its weight in the filled states depends much on the projection.", "r²SCAN puts the empty f levels of La too low, so their share of the lowest empty states can be too high.", "These states are calculated without spin–orbit coupling, which would split Ba 5p.", "The remaining notes are on the crystal's structure and ground state.", "The gap in r²SCAN is typically 20 to 30% too narrow, by our tests."], "values": {"filled_shells": {"Ba 5p": {"electrons_per_atom": 5.9, "centre_eV": -9.73, "lower_mark_eV": -10.0, "upper_mark_eV": -7.0}, "La 5d": {"electrons_per_atom": 1.1, "centre_eV": -2.62, "lower_mark_eV": -3.9, "upper_mark_eV": -1.0}, "La 4f": {"electrons_per_atom": 0.2, "centre_eV": -1.65, "lower_mark_eV": -3.3, "upper_mark_eV": -0.5}, "Ti 3d": {"electrons_per_atom": 2.0, "centre_eV": -3.0, "lower_mark_eV": -4.0, "upper_mark_eV": -1.3}, "O 2p": {"electrons_per_atom": 4.9, "centre_eV": -2.01, "lower_mark_eV": -3.8, "upper_mark_eV": -0.4}}, "shares_within_0.3_eV_of_the_valence_band_top_percent": {"O 2p": 94, "La 5d": 1, "Ti 3d": 1, "La 4f": 1, "Ba 5d": 1, "the rest": 2}, "shares_within_0.3_eV_of_the_conduction_band_bottom_percent": {"Ti 3d": 82, "O 2p": 9, "La 4f": 4, "La 5d": 3, "Ba 5d": 1, "the rest": 1}, "shares_of_the_highest_filled_state_percent": {"O 2p": 97, "La 4f": 2, "the rest": 1}, "shares_of_the_lowest_empty_state_percent": {"Ti 3d": 79, "O 2p": 8, "La 5d": 7, "La 4f": 2, "Ba 5d": 2, "the rest": 1}}, "structure": {"cell": {"a": 5.572, "c": 40.297}, "sites": [["Ba", "3a", 0, 0, 0], ["Ba", "3a", 0, 0, 0.4492], ["La", "3a", 0, 0, 0.1752], ["La", "3a", 0, 0, 0.2725], ["La", "3a", 0, 0, 0.7225], ["La", "3a", 0, 0, 0.8988], ["Ti", "3a", 0, 0, 0.087], ["Ti", "3a", 0, 0, 0.3617], ["Ti", "3a", 0, 0, 0.5371], ["Ti", "3a", 0, 0, 0.6347], ["Ti", "3a", 0, 0, 0.8111], ["O", "9b", 0.1602, 0.8398, 0.2241], ["O", "9b", 0.166, 0.834, 0.0597], ["O", "9b", 0.1664, 0.8336, 0.7821], ["O", "9b", 0.167, 0.833, 0.6134], ["O", "9b", 0.1682, 0.8318, 0.3379], ["O", "9b", 0.1703, 0.8297, 0.5055]], "relaxed_in": "r²SCAN", "starting_structure": "a calculated one from the Materials Project"}, "ground_state": {"method": "r²SCAN", "program": "our DFT code", "energy_above_hull_meV_per_atom": 54, "magnetic_order": "none"}, "notes_on_the_results": {"notes": ["The highest energy at which Ba 5p holds most of the states is −9.33 eV, and the next band begins 4.85 eV above that."]}, "run_times": {"this_property": ["Our DFT code, r²SCAN single point with density of states, 2 runs (29 atoms, 6×6×6 k-mesh, 12×12×12 k-mesh for the density of states): 2.5 to 2.6 min each on 16 vCPUs (AMD EPYC).", "Of these, the runs added for the analysis of the shells (methods run: r²SCAN) used 39 vCPU-minutes.", "Of these, the runs added for the analysis of the band edges (methods run: r²SCAN) used 41 vCPU-minutes.", "A calculation may also rest on runs that weren't added for it."]}}